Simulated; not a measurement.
{"formula": "Ag2NiVSe4", "space_group": "P-42m", "property": "band gap", "method": {"name": "HSE06, without phonons or spin–orbit coupling", "program": "dft", "known_error": "In our tests on 44 magnetic insulators of 3d metals, HSE06 missed the measured gap, mostly an edge of absorption, by 0.7 eV on average, and was usually too wide."}, "notes": ["Whether the gap is direct is judged in the zone of the magnetic cell, which is 4 times as large as the crystal's primitive cell and folds its bands.", "HSE06 can open a false gap in a magnetic chalcogenide, pnictide or intermetallic compound of V, Cr, Fe, Co or Ni that is really a metal, or make a real gap far too wide: in one of our tests three times the measured one.", "The remaining notes are on the crystal's structure and ground state.", "r²SCAN's large moments can open a gap in a chalcogenide or pnictide of Fe, Co or Ni that is really a metal, as FeSe is, though a real gap may also be over twice as wide.", "r²SCAN+rVV10 can choose the wrong magnetic order, or give one to a crystal that really has none."], "caution": "The crystal's structure or ground state is in some doubt; see the notes after the results.", "structure": {"cell": {"a": 6.012, "c": 5.58}, "sites": [["Ag", "2e", 0.5, 0, 0], ["Ni", "1b", 0.5, 0.5, 0.5], ["V", "1d", 0.5, 0.5, 0], ["Se", "4n", 0.2782, 0.2782, 0.2603]], "relaxed_in": "r²SCAN+rVV10", "starting_structure": "a calculated one from the Open Quantum Materials Database"}, "values": {"band_gap_eV": 1.38, "gap_type": "direct", "least_direct_gap_eV": 1.38, "sizes_of_the_largest_moments_within_atomic_spheres_μB": {"Ni": 1.08, "V": 0.92}}, "ground_state": {"method": "r²SCAN+rVV10", "program": "dft", "energy_above_hull_meV_per_atom": 85, "band_gap_eV": 0.09, "magnetic_order": "antiferromagnetic"}, "notes_on_the_results": {"notes": ["The remaining notes are on the crystal's structure and ground state.", "In its magnetic order, a distortion shifts atoms by up to 0.08 Å, which is averaged out in the structure that is given."]}, "run_times": {"this_property": ["HSE06 single point with band energies, 2 runs (32 atoms, 8 k-points, spin-polarised): 1.7 min (bands at 4 k-points) and 2.1 min (bands at 3 k-points) on 32 vCPUs (AMD EPYC)."]}}